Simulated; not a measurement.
{"formula": "Eu3UO6", "space_group": "R-3", "property": "magnetic ground state among collinear orders", "method": {"name": "r²SCAN", "program": "dft", "known_error": "On compounds of Ce, Yb and the actinides in our tests, it told rightly whether a magnet has a net moment or is an antiferromagnet in 29 of 41, and gave moments to 30 of 43 that have no magnetic order. Its competing phases and elements may have used any of our builds. Put on one zero, their energies agreed within 0.13 meV per atom in nine of ten, but about one magnetic run in fifty ended in another state."}, "notes": ["The moments are spins alone, and a site's is that within a sphere whose radius is about 0.4 of its atom's shortest bond.", "A label such as U1 counts that element's sites, in the structure's order.", "The values with spin–orbit coupling rest on a further run, with no atom moved and the spins started along c. All the others leave it out. A small change in an actinide's spin doesn't show that the coupling matters little.", "The polarisation is averaged over about 0.1 eV.", "r²SCAN can make the volume of a compound of divalent Eu 5% too small.", "A partly filled 5f shell has several states in r²SCAN, and a calculation can end in one that is up to 0.1 eV per atom above the lowest, with another gap and another ranking of the magnetic orders.", "The moments on uranium are the spins alone, without the orbital moment, which opposes the spin and is usually as large or larger. The real moments on uranium, and their order, may be quite different, or they may vanish.", "r²SCAN can give a metal moments that are too large, or that the real one lacks, and can choose the wrong order."], "caution": "Some of these results are doubtful; see the notes after them.", "values": {"magnetic_order": "ferrimagnetic", "kind_of_order_is_decided_in_this_method": false, "net_moment_μB_per_formula_unit": 20.0, "magnetisation_T": 1.39, "site_moments_μB": {"Eu": 6.43, "U1": 0.97, "U2": -0.82, "O1": -0.07}, "spin_polarisation_at_fermi_level_percent": 100, "whole_band_gap_of_the_insulating_spin_eV": 2.04, "with_spin_orbit": {"sizes_of_spin_moments_μB": {"Eu": 6.4, "U": {"from": 0.75, "to": 0.92}}, "net_spin_moment_μB_per_formula_unit": 19.94}, "without_it_on_the_same_k_points": {"sizes_of_spin_moments_μB": {"Eu": 6.43, "U": {"from": 0.82, "to": 0.97}}, "net_spin_moment_μB_per_formula_unit": 20.0}, "list_of_orders": [{"order": "parallel spins", "energy_meV_per_magnetic_atom": -4.6}, {"order": "the ground state's order (spins opposed in all of the U1–U2 pairs at 5.87 Å, none of the Eu–Eu pairs at 3.63 Å, none at 3.73 Å and none of the Eu–U1 pairs at 3.51 Å)", "energy_meV_per_magnetic_atom": 0}, {"order": "spins opposed in none of the U1–U2 pairs at 5.87 Å, 1/3 of the Eu–Eu pairs at 3.63 Å, 1/3 at 3.73 Å and 1/6 of the Eu–U1 pairs at 3.51 Å", "energy_meV_per_magnetic_atom": 2.7}, {"order": "Eu opposed to U (spins opposed in none of the U1–U2 pairs at 5.87 Å, none of the Eu–Eu pairs at 3.63 Å, none at 3.73 Å and all of the Eu–U1 pairs at 3.51 Å)", "energy_meV_per_magnetic_atom": 6.2}]}, "structure": {"cell": {"a": 9.955, "c": 11.733}, "sites": [["Eu", "18f", 0.0375, 0.2663, 0.2113], ["U", "3a", 0, 0, 0], ["U", "3b", 0, 0, 0.5], ["O", "18f", 0.0259, 0.1803, 0.8839], ["O", "18f", 0.0291, 0.2013, 0.4066]], "relaxed_in": "r²SCAN", "starting_structure": "a guess, made by putting other elements into another crystal's structure, and relaxing or resizing it with learned potentials"}, "ground_state": {"method": "r²SCAN", "program": "dft", "energy_above_hull_meV_per_atom": 0}, "notes_on_the_results": {"notes": ["By their coarse meshes of k-points, the list's energies can be several meV off.", "Learned potentials relaxed some other structures of this formula and put them higher, and DFT didn't calculate them, so one may still be lower.", "The magnetic order is undecided, since the lowest states are too close to rank with confidence. One of them has a net moment of 21.0 μB per formula unit, and the values are for another. U spins are opposed in all of the U1–U2 pairs at 5.87 Å and in all at 6.07 Å.", "This is the lowest state found from 35 collinear starts. The list's distances and energies, per Eu or U atom, are from rougher runs with fewer k-points, on the structure relaxed from parallel spins. With the two compared states relaxed and with the full k-points, this state lies 0.3 meV per Eu or U atom below parallel spins. The list leaves out further states, from +3.1 up.", "It is a half-metal, with its gap in the minority spin. r²SCAN puts europium's filled 4f states too high, which often closes a gap, and then makes its magnetic order and spin polarisation unreliable. In that functional the crystal's electrons nearly fill whole bands, so the real one may well be a semiconductor. r²SCAN puts the filled 5f levels of uranium too high and the empty ones too low, which can close a gap, and then makes its magnetic order and spin polarisation unreliable. Such salts are usually insulators, so the real crystal may well have a gap."]}}